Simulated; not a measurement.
{"formula": "K7Au3O2", "space_group": "I4/mmm", "property": "Mössbauer parameters", "of": {"nucleus": "197Au"}, "method": {"name": "r²SCAN", "program": "dft", "known_error": "Those of linear gold(I) were 11 to 38% too small, and those of square-planar gold(III) up to 1.9 mm/s off, most of all where the measured one is near zero."}, "notes": ["Spin–orbit coupling is left out, which can move the gradients at and beside Au. In our tests it moved some heavy elements' by next to nothing, and Bi's in Bi₂Se₃ by over half.", "The line was fitted to shifts from −1.47 to +2.45 mm/s, so one outside that range may be further off.", "The remaining notes are on the crystal's structure and ground state.", "In an intermetallic compound, boride, carbide or silicide of a transition metal, the gap in r²SCAN can be too wide as well as too narrow."], "values": {"sites": {"Au1": {"isomer_shift_mm_per_s": null, "quadrupole_splitting_mm_per_s": -0.11, "Vzz_1e21_V_per_m2": -0.99, "asymmetry": 0, "Vzz_axis": "along c"}, "Au2": {"isomer_shift_mm_per_s": null, "quadrupole_splitting_mm_per_s": 0.04, "Vzz_1e21_V_per_m2": 0.37, "asymmetry": 0, "Vzz_axis": "along c (towards a neighbouring K)"}}}, "structure": {"cell": {"a": 5.206, "c": 26.948}, "sites": [["K", "2a", 0, 0, 0], ["K", "4e", 0, 0, 0.1922], ["K", "8g", 0, 0.5, 0.0957], ["Au", "2b", 0, 0, 0.5], ["Au", "4e", 0, 0, 0.317], ["O", "4e", 0, 0, 0.0978]], "relaxed_in": "r²SCAN", "starting_structure": "a calculated one from the Alexandria database"}, "ground_state": {"method": "r²SCAN", "program": "dft", "energy_above_hull_meV_per_atom": 20, "magnetic_order": "none"}, "notes_on_the_results": {"notes": ["The parameters are for atoms at rest. Velocities are for the γ ray of 77.3 keV. The splitting has the sign of eQVzz, for the ground level's tabulated quadrupole moment Q of +547 mb (Stone, IAEA, INDC(NDS)-0833, 2021). A site's number counts its element's sites in the structure's order.", "At Au1 the isomer shift comes out as +7.92 mm/s.", "At Au2 the isomer shift comes out as +7.98 mm/s.", "By Löwdin's projections in the DFT code, Au1's d orbitals hold 9.96 electrons, and dxy + dx²−y² − (dxz + dyz)/2 − dz² is 0.00, with z along the axis of Vzz; Au2's d orbitals hold 9.96 electrons, and dxy + dx²−y² − (dxz + dyz)/2 − dz² is 0.00, with z along the axis of Vzz. These counts move charge from anions to cations, so they compare only between sites with like neighbours, and to about 0.03 electron. A positive imbalance makes Vzz more positive, but uneven p orbitals, which aren't counted, often outweigh it.", "The isomer shift is against a source in Pt, from the density at the nucleus by a straight line that is fitted to the measured shifts of 12 sites. It misses those by nearly a fifth of their range, so the shift isn't given as a value."]}, "run_times": {"this_property": ["r²SCAN single point with electric field gradients (12 atoms, 100 k-points): 28 s on 4 vCPUs (Intel Xeon).", "r²SCAN single point (12 atoms, 100 k-points): 28 s on 4 vCPUs (Intel Xeon).", "Together these used 3.7 vCPU-minutes."]}}